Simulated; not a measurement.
{"formula": "MoRu2Zn", "space_group": "P4/mmm", "property": "electric field gradients and quadrupole couplings", "method": {"name": "r²SCAN", "program": "dft", "known_error": "In our tests on 74 crystals, 83 quadrupole couplings of various elements lay typically 10% from the measured ones, and within 25% four times in five, though small ones can be far off."}, "notes": ["The gradients are for atoms at rest. Vzz is the tensor's principal value of largest size. A coupling is the size of eQVzz/h, for the isotope's tabulated quadrupole moment Q (Stone, IAEA, INDC(NDS)-0833, 2021)."], "caution": "Some of these results are doubtful; see the notes after them.", "structure": {"cell": {"a": 3.063, "c": 5.982}, "sites": [["Mo", "1a", 0, 0, 0], ["Ru", "2h", 0.5, 0.5, 0.2513], ["Zn", "1b", 0, 0, 0.5]], "relaxed_in": "r²SCAN", "starting_structure": "a calculated one from the Alexandria database"}, "values": {"sites": {"Mo": {"Vzz_1e21_V_per_m2": 3.46, "asymmetry": 0.0, "isotope": "95Mo", "quadrupole_coupling_size_MHz": 1.84, "highest_NQR_line_MHz": 0.553}, "Ru": {"Vzz_1e21_V_per_m2": -3.68, "asymmetry": 0.0, "isotope": "101Ru", "quadrupole_coupling_size_MHz": 40.9, "highest_NQR_line_MHz": 12.3}, "Zn": {"Vzz_1e21_V_per_m2": -0.74, "asymmetry": 0.0, "Vzz_axis": "along c", "isotope": "67Zn", "quadrupole_coupling_size_MHz": 2.19, "highest_NQR_line_MHz": 0.656}}}, "ground_state": {"method": "r²SCAN", "program": "dft", "energy_above_hull_meV_per_atom": 45, "magnetic_order": "none"}, "notes_on_the_results": {"notes": ["At Mo and Ru, a coarser mesh of k-points may change the gradient by up to a quarter, or by 0.04 × 10²¹ V/m² where it is small.", "The remaining notes are on the crystal's structure and ground state.", "The crystal lies 45 meV per atom above another structure of this formula, one built by analogy with a form of WRu₂Zn, in space group Fm-3m."]}, "run_times": {"this_property": ["r²SCAN single point with electric field gradients (4 atoms, 16,848 k-points): 17 s on 16 vCPUs (AMD EPYC).", "r²SCAN single point with electric field gradients (4 atoms, 7,056 k-points): 36 s on 4 vCPUs (Intel Xeon).", "Together these used 6.9 vCPU-minutes."]}}